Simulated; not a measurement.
{"material": "amorphous Nb₀.₉Al₀.₁O₂.₄ on GaN", "family": "amorphous insulators on GaN and silicon carbide", "design": {"channel": "GaN", "host": "Nb", "guest": "Al", "share": 0.1, "nitrogen": 0}, "what": "one cell of amorphous Nb₀.₉Al₀.₁O₂.₄", "formula": "Al3Nb27O72", "method": "Quenched from the melt with the learned potential PET-MAD, which also gave the vibrations, and relaxed with its cell in r²SCAN (our DFT code). The gap with vibrations is from one snapshot, so its difference from the gap at rest is noisy. A gap is at Γ. It passes over one filled level for every 20 anions, and up to as many empty ones that are spread over fewer than ten atoms. The number of empty levels that are passed over is 0 in r²SCAN, 0 in HSE06, and in dielectric-dependent PBE0 0 at rest and 4 in the snapshot. So those four gaps may not all end on the same level. With no empty level passed over in each, and the same filled ones, the gaps would be 3.42, 4.45, 5.34 and 5.05 eV. Our DFT code is version 0.2.0, and VASP is version 6.6.1, in our patched build r10. PET-MAD gives forces in two ways, as the gradient of its energy and by a quicker direct prediction, which needn't agree with it. This cell was quenched with the gradient, and the glasses in the method's own check against measurements with the direct forces. The optical permittivity is from r²SCAN in VASP.", "check_against_measurements": {"summary": "Barriers for holes were compared with 18 photoemission values from three groups, mostly of simple oxides on GaN. A change of insulator within one group's values was 0.63 eV off, against 1.03 eV for predicting no change, but among the metal oxides alone it was hardly better than predicting no change. Barriers for electrons failed the same check (1.6 eV off, no better than no change), and oxynitrides, the interface's own dipole and the other properties are unchecked.", "properties": {"barrier for holes": {"bar": "missed, with an error in a change of 0.63 eV, where 0.5 was allowed and predicting no change gives 1.03", "least_change_taken_as_resolved": "0.65 eV"}}, "failed": {"barrier for electrons": "an error in a change of 1.63 eV, against a bar of 0.50 and 1.60 for predicting no change"}}, "known_limit": "Against 12 measured cases on GaN and SiC, ten of this method's conduction edges were within about 0.8 eV, as often high as low. MgO's was about 3 eV too low, and that of an oxide of Al and Ti 1.5 eV too high. So a change in the barrier for electrons between insulators was no better than predicting none.", "caveats": ["By our own rule, a cell is partly crystallised if its cations' strongest Bragg peak is over half a perfect crystal's. Glassy ones have 0.15 to 0.4 of it, and some lie between.", "The hybrid's gaps of these glasses can miss those of real films by about 2 eV either way. Silica's is 9.9 eV against a measured 8.9 (Afanas'ev and Stesmans, 2000), and MgO's barriers on GaN are 2.3 eV for holes and 0.1 for electrons, against a measured 1.2 and 2.8 (Supardan and colleagues, 2019)."], "quench_ps": 13.8, "partly_crystallised": false, "density_g_cm3": 3.609, "optical_permittivity_zz": 3.792, "gap_ev": {"r2scan": 3.42, "hse06": 4.449, "dielectric_dependent_pbe0": 5.337, "dielectric_dependent_pbe0_with_vibrations": null}, "cations": {"Al": {"anions_around": 4.667, "median_bond_angstrom": 1.784}, "Nb": {"anions_around": 5.37, "median_bond_angstrom": 1.942}}, "largest_force_left_ev_angstrom": 0.027, "structure_from_learned_potential": {"lattice_angstrom": [[12.011, 0.0, 0.0], [0.0, 12.011, 0.0], [0.0, 0.0, 12.011]], "sites_fractional": [["O", 0.0044, 0.1293, 0.8271], ["Nb", 0.7705, 0.5715, 0.4215], ["Nb", 0.8151, 0.8673, 0.3467], ["O", 0.026, 0.3554, 0.8519], ["Nb", 0.2868, 0.7932, 0.3799], ["O", 0.5962, 0.1426, 0.5597], ["O", 0.7574, 0.0591, 0.8672], ["Nb", 0.8515, 0.2911, 0.3239], ["O", 0.9897, 0.5995, 0.1876], ["O", 0.7595, 0.8594, 0.5482], ["Nb", 0.9015, 0.3835, 0.6172], ["O", 0.6204, 0.979, 0.6894], ["O", 0.4206, 0.9067, 0.7066], ["O", 0.1364, 0.9224, 0.8854], ["O", 0.9446, 0.9205, 0.7534], ["Nb", 0.8842, 0.1266, 0.9402], ["O", 0.0077, 0.6966, 0.8626], ["O", 0.445, 0.6894, 0.8668], ["Nb", 0.1878, 0.0377, 0.532], ["O", 0.9417, 0.8877, 0.4354], ["O", 0.449, 0.4886, 0.5529], ["Nb", 0.5008, 0.7896, 0.7549], ["O", 0.8173, 0.4658, 0.3156], ["O", 0.9188, 0.5053, 0.7433], ["O", 0.651, 0.8247, 0.3062], ["O", 0.9135, 0.4874, 0.9877], ["O", 0.2365, 0.7375, 0.8341], ["O", 0.8776, 0.9017, 0.2134], ["O", 0.5342, 0.9535, 0.4902], ["O", 0.8368, 0.0495, 0.6062], ["Nb", 0.1458, 0.5972, 0.1864], ["O", 0.1278, 0.6222, 0.6808], ["Nb", 0.3954, 0.5385, 0.8875], ["O", 0.2376, 0.3575, 0.7298], ["O", 0.4218, 0.7069, 0.4291], ["O", 0.0905, 0.0158, 0.2311], ["O", 0.831, 0.7048, 0.3726], ["Nb", 0.6474, 0.1506, 0.1391], ["O", 0.913, 0.3464, 0.1735], ["Nb", 0.358, 0.3725, 0.6332], ["O", 0.5748, 0.0728, 0.0093], ["O", 0.1678, 0.5371, 0.3412], ["O", 0.2191, 0.7289, 0.2596], ["O", 0.1576, 0.2342, 0.1628], ["O", 0.1875, 0.8874, 0.6697], ["Nb", 0.1164, 0.7659, 0.9435], ["Nb", 0.7027, 0.0207, 0.5506], ["O", 0.1643, 0.1456, 0.4206], ["O", 0.3835, 0.6872, 0.6574], ["Nb", 0.6445, 0.434, 0.0109], ["Nb", 0.237, 0.3265, 0.0464], ["O", 0.0125, 0.4921, 0.5207], ["Nb", 0.1185, 0.2635, 0.7805], ["O", 0.588, 0.7153, 0.6456], ["O", 0.4928, 0.1066, 0.7943], ["Nb", 0.6052, 0.0208, 0.8661], ["O", 0.776, 0.1014, 0.0908], ["O", 0.2239, 0.7276, 0.5054], ["Nb", 0.4987, 0.632, 0.5358], ["O", 0.9745, 0.0569, 0.0423], ["O", 0.0363, 0.3056, 0.6344], ["O", 0.4067, 0.8826, 0.3047], ["O", 0.0459, 0.3251, 0.3544], ["O", 0.6173, 0.5943, 0.433], ["Nb", 0.5488, 0.9344, 0.3377], ["Nb", 0.4786, 0.0708, 0.6382], ["O", 0.9308, 0.157, 0.2975], ["O", 0.3714, 0.2975, 0.0832], ["Al", 0.8797, 0.4032, 0.8586], ["O", 0.8441, 0.306, 0.4793], ["Nb", 0.9093, 0.8817, 0.5958], ["Nb", 0.0889, 0.1602, 0.2795], ["O", 0.8592, 0.2725, 0.9532], ["Al", 0.9973, 0.9484, 0.1376], ["Nb", 0.2297, 0.735, 0.672], ["Nb", 0.8856, 0.4897, 0.1336], ["O", 0.5646, 0.0608, 0.2412], ["O", 0.9381, 0.7359, 0.6347], ["O", 0.7308, 0.004, 0.3892], ["O", 0.2042, 0.2395, 0.918], ["Nb", 0.1219, 0.429, 0.4402], ["O", 0.2564, 0.3778, 0.5098], ["O", 0.2751, 0.4681, 0.946], ["Nb", 0.0816, 0.9928, 0.7603], ["O", 0.4225, 0.2393, 0.6352], ["O", 0.5051, 0.5017, 0.9928], ["O", 0.5832, 0.8657, 0.874], ["O", 0.7261, 0.4392, 0.8873], ["Al", 0.988, 0.6318, 0.7285], ["O", 0.1865, 0.6636, 0.0481], ["O", 0.0451, 0.8338, 0.0651], ["O", 0.3422, 0.0544, 0.5617], ["O", 0.7172, 0.2416, 0.2691], ["O", 0.8306, 0.32, 0.7324], ["O", 0.4299, 0.46, 0.7641], ["O", 0.6203, 0.2915, 0.0645], ["O", 0.8009, 0.5154, 0.5564], ["O", 0.2129, 0.9266, 0.425], ["O", 0.1724, 0.117, 0.6944], ["O", 0.0427, 0.9956, 0.5835], ["O", 0.7257, 0.5156, 0.1154], ["O", 0.1782, 0.4574, 0.1374]]}, "structure_after_r2scan": {"lattice_angstrom": [[12.667, -0.351, 0.321], [-0.351, 11.672, 0.047], [0.321, 0.047, 11.66]], "sites_fractional": [["O", 0.0044, 0.1382, 0.8176], ["Nb", 0.7613, 0.5608, 0.4392], ["Nb", 0.8018, 0.8625, 0.3537], ["O", 0.0395, 0.3676, 0.852], ["Nb", 0.3034, 0.7984, 0.3663], ["O", 0.6048, 0.1403, 0.5752], ["O", 0.738, 0.0698, 0.86], ["Nb", 0.8523, 0.2811, 0.3295], ["O", 0.0071, 0.5893, 0.2095], ["O", 0.7569, 0.8518, 0.5608], ["Nb", 0.9064, 0.3819, 0.6206], ["O", 0.6049, 0.955, 0.7019], ["O", 0.4051, 0.9169, 0.7032], ["O", 0.1228, 0.9275, 0.879], ["O", 0.9316, 0.9272, 0.7603], ["Nb", 0.8721, 0.1213, 0.9249], ["O", 0.0123, 0.6973, 0.8533], ["O", 0.447, 0.6862, 0.8629], ["Nb", 0.1936, 0.0286, 0.526], ["O", 0.9238, 0.9063, 0.4313], ["O", 0.4157, 0.5054, 0.5231], ["Nb", 0.4949, 0.8091, 0.7518], ["O", 0.8104, 0.4605, 0.3266], ["O", 0.9264, 0.5052, 0.7454], ["O", 0.648, 0.8123, 0.3163], ["O", 0.9288, 0.4944, 0.9982], ["O", 0.2369, 0.7523, 0.8339], ["O", 0.8582, 0.8903, 0.2095], ["O", 0.5243, 0.9581, 0.5015], ["O", 0.8275, 0.0535, 0.6122], ["Nb", 0.1584, 0.5868, 0.1934], ["O", 0.132, 0.6332, 0.6695], ["Nb", 0.425, 0.5271, 0.8766], ["O", 0.2439, 0.3717, 0.7246], ["O", 0.4537, 0.7435, 0.4205], ["O", 0.066, 0.0094, 0.2169], ["O", 0.8227, 0.7004, 0.3855], ["Nb", 0.6524, 0.1554, 0.1487], ["O", 0.9126, 0.3494, 0.1812], ["Nb", 0.3536, 0.3725, 0.612], ["O", 0.5672, 0.1031, 0.0173], ["O", 0.1665, 0.5295, 0.3555], ["O", 0.2531, 0.7132, 0.2464], ["O", 0.1477, 0.2297, 0.1566], ["O", 0.1861, 0.8932, 0.6545], ["Nb", 0.1098, 0.7649, 0.9427], ["Nb", 0.6986, 0.0131, 0.5676], ["O", 0.1579, 0.1329, 0.4106], ["O", 0.387, 0.6985, 0.6594], ["Nb", 0.6662, 0.4513, 0.0212], ["Nb", 0.2443, 0.3187, 0.0408], ["O", 0.004, 0.4987, 0.5206], ["Nb", 0.1219, 0.2729, 0.775], ["O", 0.5789, 0.7252, 0.6456], ["O", 0.4906, 0.1151, 0.7883], ["Nb", 0.5884, 0.038, 0.8749], ["O", 0.7659, 0.1004, 0.0836], ["O", 0.2598, 0.7228, 0.4995], ["Nb", 0.4918, 0.6451, 0.5328], ["O", 0.9442, 0.0305, 0.0182], ["O", 0.0483, 0.3195, 0.6212], ["O", 0.4133, 0.9, 0.2902], ["O", 0.0424, 0.3159, 0.36], ["O", 0.6159, 0.581, 0.4573], ["Nb", 0.5492, 0.9198, 0.348], ["Nb", 0.4702, 0.0734, 0.6298], ["O", 0.9241, 0.1475, 0.2975], ["O", 0.3642, 0.2734, 0.0755], ["Al", 0.8981, 0.403, 0.8701], ["O", 0.8478, 0.2961, 0.4901], ["Nb", 0.9018, 0.8861, 0.5982], ["Nb", 0.0774, 0.1529, 0.2784], ["O", 0.8774, 0.2678, 0.9642], ["Al", 0.9748, 0.9382, 0.1286], ["Nb", 0.2385, 0.7456, 0.6731], ["Nb", 0.8939, 0.5004, 0.1482], ["O", 0.5769, 0.0499, 0.2508], ["O", 0.941, 0.7395, 0.6274], ["O", 0.7204, 0.9982, 0.4021], ["O", 0.2002, 0.2367, 0.9079], ["Nb", 0.1123, 0.4157, 0.4568], ["O", 0.2483, 0.3602, 0.5026], ["O", 0.3037, 0.4615, 0.9435], ["Nb", 0.0693, 0.9982, 0.7551], ["O", 0.4216, 0.2387, 0.6129], ["O", 0.5362, 0.5003, 0.9739], ["O", 0.5392, 0.8861, 0.8965], ["O", 0.7533, 0.434, 0.8996], ["Al", 0.9963, 0.6354, 0.7148], ["O", 0.1688, 0.6575, 0.0448], ["O", 0.0304, 0.821, 0.0661], ["O", 0.3379, 0.055, 0.5458], ["O", 0.7213, 0.2317, 0.2855], ["O", 0.8546, 0.3038, 0.7473], ["O", 0.4437, 0.46, 0.7372], ["O", 0.6369, 0.3126, 0.0952], ["O", 0.797, 0.5021, 0.5734], ["O", 0.2132, 0.9163, 0.4087], ["O", 0.1674, 0.123, 0.6814], ["O", 0.0407, 0.987, 0.5821], ["O", 0.7471, 0.5414, 0.1204], ["O", 0.2028, 0.4514, 0.1427]]}, "notes_on_the_results": {"why_null": "Values of dielectric_dependent_pbe0_with_vibrations that aren't known to be sound are left out."}, "run_times": ["r²SCAN and HSE06 on the channel's crystal in our DFT code (4 atoms): 11 s on 16 vCPUs (Intel Xeon).", "melt and quench of the insulator on the channel with PET-MAD, 10 runs (279 atoms): 1,308 to 8,307 s each on 16 vCPUs (AMD EPYC).", "r²SCAN relaxation of the stack in our DFT code, 10 runs (369 atoms): 418 to 796 s each on 16 vCPUs (AMD EPYC, Intel Xeon).", "melt, quench and vibrations of the glass with PET-MAD, on its energy's gradient, 6 runs (102 atoms): 2,949 to 3,103 s each on 4 vCPUs (AMD EPYC).", "r²SCAN relaxation of the glass in our DFT code, 6 runs (102 atoms): 189 to 676 s each on 16 vCPUs (AMD EPYC, Intel Xeon).", "levels of the glass in our DFT code, once with HSE06 and twice with dielectric-dependent PBE0, 6 runs (102 atoms): 336 to 571 s each on 16 vCPUs (AMD EPYC, Intel Xeon)."]}